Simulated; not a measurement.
{"formula": "Li3Y2ScS6", "space_group": "C2/m", "property": "refractive index and optical absorption", "method": {"name": "r²SCAN by independent particles, moved to HSE06's gap, without excitons, local fields, phonons or spin–orbit coupling", "program": "dft", "known_error": "In our tests on 54 crystals with direct gaps over 1.2 eV, it missed the refractive index measured below the gap by 3% on average, while Abbe numbers were about a quarter too high, and absorption near the edge was often only half the measured."}, "notes": ["The onsets share the error of HSE06's gap. In our tests on 150 semiconductors to which it gave 1 to 4 eV, HSE06 missed the measured gap by 0.3 eV on average, and was up to about 1 eV too narrow in ionic ones.", "Coordinates of k are in the reciprocal axes of the conventional cell.", "The remaining notes are on the crystal's structure and ground state.", "The gap in r²SCAN is typically 20 to 30% too narrow, by our tests."], "values": {"refractive_index_at_long_wavelengths": 2.35, "electronic_permittivity": 5.52, "refractive_index_at_589_nm": 2.48, "refractive_index_at_589_nm_by_polarisation": {"perpendicular to the ab plane": 2.39, "along a": 2.52, "along b": 2.52}, "birefringence_at_long_wavelengths": 0.102, "birefringence_at_589_nm": 0.129, "abbe_number": 14, "onset_of_direct_absorption_at_1_per_μm_eV": 3.8, "onset_above_band_gap_eV": 1.0, "onset_of_direct_absorption_at_10_per_μm_eV": 3.94, "direct_absorption_at_589_nm_per_μm": 0, "efficiency_of_an_ideal_solar_cell_0.5_μm_thick_by_direct_absorption_percent": 0.4}, "structure": {"cell": {"a": 6.65, "b": 11.531, "c": 6.524, "beta": 109.69}, "sites": [["Li", "2a", 0, 0, 0], ["Li", "4g", 0, 0.3405, 0], ["Y", "4h", 0, 0.1672, 0.5], ["Sc", "2d", 0, 0.5, 0.5], ["S", "4i", 0.2602, 0, 0.7444], ["S", "8j", 0.2418, 0.3399, 0.7467]], "relaxed_in": "r²SCAN", "starting_structure": "a calculated one from the Alexandria database"}, "ground_state": {"method": "r²SCAN", "program": "dft", "energy_above_hull_meV_per_atom": 7, "magnetic_order": "none"}, "notes_on_the_results": {"notes": ["Every transition is moved up by 0.62 eV, which makes the least direct gap 3.30 eV, as in HSE06. The band gap in HSE06 is 2.79 eV, and without phonons nothing is absorbed between the two.", "The transition across r²SCAN's least direct gap, at a point near k = (0, 0.79, 0), is weak: its Kane energy 2|p|²/m is 0.01 eV, as a mean over polarisations. The first transition at that point whose mean Kane energy is 1 eV or more lies 0.72 eV higher.", "Direct absorption that is under 1 per μm, but can still matter in a thick piece, begins at the least direct gap of 3.30 eV.", "Some polarisation reaches 1 per μm at 3.72 eV, and at 3.83 eV all of them do, a spread of 0.11 eV. The first polarisation lies nearly perpendicular to the ab plane and the last at 12° from a, 75° apart.", "Up to 10 eV, the mean ε₂, smoothed by 0.1 eV, has peaks of 11 at 4.2 eV and 7.6 at 6.8 eV.", "Sunlight (AM1.5G) offers 3.1 mA/cm² above the band gap of 2.79 eV, of which a film 500 nm thick on a mirror, with no reflection at its front, absorbs 0.2 by direct transitions. With only the radiative loss of a perfect absorber with that gap, a film's efficiency would be 0.4%. With so indirect a gap a real film also absorbs with a phonon's help, as silicon does, and could be far more efficient."]}, "run_times": {"this_property": ["HSE06 single point with band energies (12 atoms, 36 k-points, bands at 4 k-points): 9 s on 16 vCPUs (AMD EPYC).", "r²SCAN single point with independent-particle optics (12 atoms, 80 k-points, 100 bands, k·p interpolation between the k-points): 51 s on 4 vCPUs (AMD EPYC).", "r²SCAN single point with independent-particle optics (12 atoms, 80 k-points, 1 k-point for the optics, 37 empty bands): 14 s on 4 vCPUs (AMD EPYC).", "Together these used 6.7 vCPU-minutes."]}}